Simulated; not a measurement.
{"material": "amorphous Tm₀.₇Sc₀.₃O₁.₅ on GaN", "family": "amorphous insulators on GaN and silicon carbide", "design": {"channel": "GaN", "host": "Tm", "guest": "Sc", "share": 0.3, "nitrogen": 0}, "what": "one cell of amorphous Tm₀.₇Sc₀.₃O₁.₅", "formula": "Sc12Tm28O60", "method": "Quenched from the melt with the learned potential PET-MAD, which also gave the vibrations, and relaxed with its cell in r²SCAN (our DFT code). The gap with vibrations is from one snapshot, so its difference from the gap at rest is noisy. A gap is at Γ. It passes over one filled level for every 20 anions, and up to as many empty ones that are spread over fewer than ten atoms. The optical permittivity is from r²SCAN in VASP.", "check_against_measurements": {"summary": "Barriers for holes were compared with 18 photoemission values from three groups, mostly of simple oxides on GaN. A change of insulator within one group's values was 0.63 eV off, against 1.03 eV for predicting no change, but among the metal oxides alone it was hardly better than predicting no change. Barriers for electrons failed the same check (1.6 eV off, no better than no change), and oxynitrides, the interface's own dipole and the other properties are unchecked.", "properties": {"barrier for holes": {"bar": "missed, with an error in a change of 0.63 eV, where 0.5 was allowed and predicting no change gives 1.03", "least_change_taken_as_resolved": "0.65 eV"}}, "failed": {"barrier for electrons": "an error in a change of 1.63 eV, against a bar of 0.50 and 1.60 for predicting no change"}}, "known_limit": "Against 12 measured cases on GaN and SiC, ten of this method's conduction edges were within about 0.8 eV, as often high as low. MgO's was about 3 eV too low, and that of an oxide of Al and Ti 1.5 eV too high. So a change in the barrier for electrons between insulators was no better than predicting none. Where our DFT code holds a lanthanide's 4f shell in the core, it uses pslibrary's PAW files with an added f projector. That projector was set by agreement with VASP, so a repeat in VASP isn't wholly independent.", "caveats": ["The learned potential treated Tm as Lu. DFT has Tm with its 4f shell in the core, so the edges leave out any 4f levels.", "By our own rule, a cell is partly crystallised if its cations' strongest Bragg peak is over half a perfect crystal's. Glassy ones have 0.15 to 0.4 of it, and some lie between.", "The hybrid's gaps of these glasses can miss those of real films by about 2 eV either way. Silica's is 9.9 eV against a measured 8.9 (Afanas'ev and Stesmans, 2000), and MgO's barriers on GaN are 2.3 eV for holes and 0.1 for electrons, against a measured 1.2 and 2.8 (Supardan and colleagues, 2019)."], "quench_ps": 14.4, "partly_crystallised": false, "density_g_cm3": 7.635, "optical_permittivity_zz": 3.892, "gap_ev": {"r2scan": 4.362, "hse06": 5.371, "dielectric_dependent_pbe0": 6.171, "dielectric_dependent_pbe0_with_vibrations": 5.923}, "cations": {"Sc": {"anions_around": 5.917, "median_bond_angstrom": 2.121}, "Tm": {"anions_around": 6.357, "median_bond_angstrom": 2.233}}, "largest_force_left_ev_angstrom": 0.035, "structure_from_learned_potential": {"lattice_angstrom": [[11.022, 0.0, 0.0], [0.0, 11.022, 0.0], [0.0, 0.0, 11.022]], "sites_fractional": [["O", 0.725, 0.7917, 0.0094], ["Sc", 0.2534, 0.1253, 0.7951], ["Tm", 0.5121, 0.9612, 0.797], ["O", 0.5461, 0.5771, 0.4288], ["Sc", 0.1393, 0.4195, 0.9597], ["O", 0.808, 0.3957, 0.3852], ["Tm", 0.4557, 0.6938, 0.2934], ["Sc", 0.5494, 0.1999, 0.967], ["O", 0.9751, 0.3715, 0.8531], ["Tm", 0.723, 0.5414, 0.492], ["Tm", 0.2571, 0.1803, 0.1492], ["O", 0.283, 0.2632, 0.3276], ["O", 0.332, 0.9983, 0.1986], ["O", 0.7016, 0.3881, 0.6279], ["O", 0.153, 0.5439, 0.8152], ["Tm", 0.9672, 0.7881, 0.0427], ["O", 0.0561, 0.1148, 0.8009], ["O", 0.2911, 0.4572, 0.503], ["Tm", 0.1758, 0.904, 0.3033], ["O", 0.6927, 0.1372, 0.6161], ["O", 0.552, 0.3632, 0.262], ["Tm", 0.9281, 0.0732, 0.2669], ["O", 0.3663, 0.7388, 0.1177], ["O", 0.4591, 0.1473, 0.7949], ["O", 0.9319, 0.9426, 0.6409], ["O", 0.7928, 0.4176, 0.135], ["O", 0.0041, 0.9272, 0.3975], ["O", 0.4686, 0.4081, 0.7403], ["O", 0.7352, 0.8608, 0.4312], ["Tm", 0.2069, 0.6029, 0.1721], ["Tm", 0.0558, 0.8741, 0.7783], ["Tm", 0.898, 0.7943, 0.5141], ["O", 0.701, 0.9319, 0.7873], ["O", 0.5034, 0.0663, 0.365], ["O", 0.929, 0.1989, 0.6208], ["O", 0.3012, 0.518, 0.0073], ["Tm", 0.9691, 0.564, 0.751], ["O", 0.3089, 0.6621, 0.6668], ["Tm", 0.75, 0.7516, 0.8161], ["Tm", 0.7558, 0.0086, 0.0191], ["O", 0.9366, 0.7291, 0.8519], ["O", 0.6135, 0.3857, 0.9618], ["O", 0.8851, 0.1635, 0.0841], ["Tm", 0.29, 0.4452, 0.6939], ["Sc", 0.7065, 0.2859, 0.2452], ["O", 0.1166, 0.2684, 0.058], ["Tm", 0.3529, 0.1424, 0.4561], ["Tm", 0.2942, 0.6682, 0.8668], ["Sc", 0.0444, 0.1094, 0.9962], ["O", 0.7296, 0.1724, 0.8846], ["Tm", 0.2695, 0.8928, 0.0391], ["Tm", 0.825, 0.3247, 0.968], ["O", 0.237, 0.0683, 0.9633], ["Tm", 0.629, 0.4941, 0.7917], ["O", 0.7868, 0.649, 0.6469], ["O", 0.4112, 0.2575, 0.0642], ["Tm", 0.9261, 0.5134, 0.2523], ["Tm", 0.8338, 0.0754, 0.7453], ["O", 0.4874, 0.9353, 0.6018], ["O", 0.0192, 0.1924, 0.3944], ["O", 0.477, 0.2762, 0.5155], ["O", 0.9327, 0.9603, 0.9284], ["Tm", 0.3216, 0.8464, 0.5814], ["Sc", 0.8043, 0.2576, 0.5089], ["O", 0.8589, 0.6577, 0.1431], ["O", 0.6428, 0.1512, 0.1299], ["Sc", 0.5578, 0.2622, 0.6668], ["O", 0.0515, 0.7173, 0.6168], ["Tm", 0.4645, 0.4454, 0.101], ["Sc", 0.7297, 0.5774, 0.0444], ["Tm", 0.174, 0.6146, 0.5038], ["Sc", 0.5358, 0.7764, 0.0288], ["Sc", 0.4412, 0.4223, 0.3958], ["Tm", 0.6346, 0.0081, 0.4837], ["O", 0.7608, 0.1461, 0.3686], ["O", 0.2246, 0.9546, 0.7098], ["O", 0.2192, 0.306, 0.8117], ["O", 0.8004, 0.5266, 0.8819], ["Sc", 0.5146, 0.0225, 0.1936], ["O", 0.0674, 0.4426, 0.6041], ["O", 0.0561, 0.5194, 0.0905], ["Tm", 0.1367, 0.3428, 0.4337], ["O", 0.1977, 0.2103, 0.5859], ["O", 0.1228, 0.78, 0.1653], ["O", 0.5481, 0.991, 0.9986], ["O", 0.5801, 0.6557, 0.88], ["Sc", 0.0575, 0.2875, 0.7165], ["O", 0.2834, 0.7485, 0.4], ["O", 0.0967, 0.0354, 0.1653], ["O", 0.1013, 0.5228, 0.3431], ["O", 0.5683, 0.8496, 0.218], ["Tm", 0.7497, 0.7817, 0.2538], ["O", 0.2381, 0.9874, 0.4673], ["O", 0.582, 0.6177, 0.142], ["Tm", 0.0655, 0.0621, 0.5389], ["O", 0.1544, 0.7885, 0.9257], ["O", 0.8506, 0.9188, 0.1714], ["O", 0.8471, 0.6487, 0.382], ["O", 0.3654, 0.5233, 0.2575], ["O", 0.4038, 0.8324, 0.8957]]}, "structure_after_r2scan": {"lattice_angstrom": [[11.142, -0.116, 0.33], [-0.116, 10.955, 0.209], [0.33, 0.209, 11.116]], "sites_fractional": [["O", 0.7282, 0.7933, 0.0097], ["Sc", 0.259, 0.1279, 0.795], ["Tm", 0.5085, 0.962, 0.7891], ["O", 0.5518, 0.5763, 0.4153], ["Sc", 0.1378, 0.4222, 0.9594], ["O", 0.798, 0.3989, 0.3825], ["Tm", 0.4498, 0.6921, 0.289], ["Sc", 0.5519, 0.1922, 0.9665], ["O", 0.9808, 0.367, 0.8585], ["Tm", 0.7194, 0.541, 0.4949], ["Tm", 0.2537, 0.1768, 0.1497], ["O", 0.2775, 0.2547, 0.3264], ["O", 0.3268, 0.9944, 0.1981], ["O", 0.7071, 0.387, 0.6278], ["O", 0.1549, 0.5453, 0.8126], ["Tm", 0.9733, 0.7824, 0.0467], ["O", 0.0672, 0.1093, 0.8009], ["O", 0.2906, 0.4603, 0.4968], ["Tm", 0.1712, 0.9024, 0.3057], ["O", 0.6912, 0.1398, 0.611], ["O", 0.5445, 0.358, 0.2547], ["Tm", 0.9247, 0.0722, 0.2691], ["O", 0.3686, 0.7397, 0.1198], ["O", 0.4649, 0.1518, 0.7966], ["O", 0.9326, 0.9404, 0.6518], ["O", 0.7912, 0.4148, 0.1357], ["O", 0.9983, 0.9348, 0.4019], ["O", 0.4785, 0.4218, 0.7322], ["O", 0.7353, 0.8625, 0.4401], ["Tm", 0.2081, 0.6012, 0.1698], ["Tm", 0.0596, 0.8908, 0.7891], ["Tm", 0.8947, 0.7944, 0.5219], ["O", 0.6925, 0.9275, 0.7763], ["O", 0.5028, 0.0678, 0.3607], ["O", 0.9289, 0.2035, 0.6278], ["O", 0.3005, 0.5181, 0.0034], ["Tm", 0.9759, 0.5646, 0.7548], ["O", 0.3124, 0.6642, 0.6625], ["Tm", 0.7601, 0.7563, 0.8188], ["Tm", 0.7585, 0.0041, 0.0302], ["O", 0.9447, 0.731, 0.854], ["O", 0.6158, 0.378, 0.9579], ["O", 0.8861, 0.1613, 0.0857], ["Tm", 0.3019, 0.4547, 0.6863], ["Sc", 0.697, 0.281, 0.2452], ["O", 0.1207, 0.2689, 0.0586], ["Tm", 0.3514, 0.1404, 0.4565], ["Tm", 0.2915, 0.6708, 0.8619], ["Sc", 0.0462, 0.1119, 0.9983], ["O", 0.736, 0.164, 0.891], ["Tm", 0.2752, 0.8914, 0.0368], ["Tm", 0.8215, 0.3219, 0.9698], ["O", 0.2369, 0.0701, 0.9641], ["Tm", 0.6409, 0.4975, 0.7913], ["O", 0.7794, 0.646, 0.6535], ["O", 0.4146, 0.2506, 0.065], ["Tm", 0.9234, 0.512, 0.2532], ["Tm", 0.8189, 0.0767, 0.74], ["O", 0.4794, 0.9463, 0.5974], ["O", 0.9995, 0.2032, 0.4002], ["O", 0.4705, 0.2791, 0.5175], ["O", 0.9377, 0.9577, 0.9405], ["Tm", 0.3185, 0.8485, 0.5781], ["Sc", 0.8175, 0.2566, 0.5004], ["O", 0.8515, 0.6566, 0.1508], ["O", 0.6418, 0.1471, 0.1308], ["Sc", 0.5572, 0.2701, 0.6613], ["O", 0.0495, 0.7148, 0.6093], ["Tm", 0.4624, 0.441, 0.0954], ["Sc", 0.733, 0.5782, 0.0486], ["Tm", 0.1664, 0.6112, 0.4973], ["Sc", 0.5389, 0.7728, 0.023], ["Sc", 0.4438, 0.4239, 0.3906], ["Tm", 0.6332, 0.0139, 0.4783], ["O", 0.7586, 0.1482, 0.3673], ["O", 0.2413, 0.9534, 0.7194], ["O", 0.223, 0.3085, 0.8019], ["O", 0.8062, 0.5249, 0.8859], ["Sc", 0.5083, 0.0165, 0.1943], ["O", 0.0681, 0.4446, 0.6043], ["O", 0.0553, 0.5271, 0.0884], ["Tm", 0.1385, 0.3427, 0.4324], ["O", 0.1907, 0.2097, 0.5781], ["O", 0.1239, 0.7795, 0.1693], ["O", 0.5457, 0.986, 0.0001], ["O", 0.59, 0.6577, 0.8806], ["Sc", 0.0615, 0.286, 0.7175], ["O", 0.2821, 0.7505, 0.3964], ["O", 0.0943, 0.0392, 0.1703], ["O", 0.0989, 0.5211, 0.3394], ["O", 0.5705, 0.8465, 0.2237], ["Tm", 0.7462, 0.7783, 0.2676], ["O", 0.2281, 0.9861, 0.4686], ["O", 0.576, 0.6122, 0.1327], ["Tm", 0.0571, 0.066, 0.5369], ["O", 0.1561, 0.7909, 0.93], ["O", 0.85, 0.9164, 0.1805], ["O", 0.8532, 0.6507, 0.3895], ["O", 0.3624, 0.5184, 0.2539], ["O", 0.4069, 0.8278, 0.8946]]}, "run_times": ["r²SCAN and HSE06 on the channel's crystal in our DFT code (4 atoms): 11 s on 16 vCPUs (Intel Xeon).", "melt, quench and vibrations of the glass with PET-MAD, 6 runs (100 atoms): 1,256 to 1,985 s each on 4 vCPUs (AMD EPYC, Intel Xeon).", "r²SCAN relaxation of the glass in our DFT code, 6 runs (100 atoms): 142 to 377 s each on 16 vCPUs (Intel Xeon).", "levels of the glass in our DFT code, once with HSE06 and twice with dielectric-dependent PBE0, 6 runs (100 atoms): 324 to 745 s each on 16 vCPUs (Intel Xeon).", "melt and quench of the insulator on the channel with PET-MAD, 10 runs (277 atoms): 905 to 1,553 s each on 16 vCPUs (AMD EPYC, Intel Xeon).", "r²SCAN relaxation of the stack in our DFT code, 10 runs (367 atoms): 356 to 975 s each on 16 vCPUs (Intel Xeon)."]}